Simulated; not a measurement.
{"formula": "Ag2SeF6", "space_group": "P4_2/mnm", "property": "elastic stiffness", "method": {"name": "r²SCAN, from the stresses under small strains with the atoms relaxed, at 0 K", "program": "dft", "known_error": "In our tests of r²SCAN on semiconductors and insulators without moments, the bulk modulus was typically 6% from the measured one (167 crystals), and the shear modulus 4%, mostly too high (57)."}, "notes": ["The remaining notes are on the crystal's structure and ground state.", "r²SCAN puts Cu's and Ag's filled d levels too high, so such a compound's gap is typically 1 to 2 eV too narrow, and can close."], "caution": "Some of these results are doubtful; see the notes after them.", "structure": {"cell": {"a": 5.258, "c": 10.411}, "sites": [["Ag", "4e", 0, 0, 0.3397], ["Se", "2a", 0, 0, 0], ["F", "4f", 0.2612, 0.2612, 0], ["F", "8j", 0.3211, 0.3211, 0.3626]], "relaxed_in": "r²SCAN", "starting_structure": "a calculated one from the Open Quantum Materials Database"}, "values": {"bulk_modulus_GPa": null, "shear_modulus_GPa": null, "young_modulus_GPa": null, "poisson_ratio": null, "elastically_stable": null, "elastic_constants_GPa": null, "density_g_per_cm3": 4.72}, "ground_state": {"method": "r²SCAN", "program": "dft", "energy_above_hull_meV_per_atom": 63, "magnetic_order": "none"}, "notes_on_the_results": {"notes": ["A strain of about 1% moves atoms by up to 0.25 Å, too far for the stresses to be taken as linear in it, so there are no reliable elastic constants. The crystal is very soft along that motion, or unstable. Atoms of the site F1, counting that element's sites in the structure's order, move furthest, one of them roughly along [1−10], under the strain ε₂ = −1%, ε₅ = +1.5% (x along a and y in the plane of a and b).", "A linear fit to the stresses all the same gives, in GPa, C₁₁ = 27.0, C₁₂ = 20.2, C₁₃ = 40.9, C₃₃ = 79.6, C₄₄ = 3.2, C₆₆ = 27.6 (atoms relaxed under strains of about 1%, x along a and y in the plane of a and b). Hill's mean of those gives a bulk modulus of 23.6 GPa and a shear modulus of 6.1 GPa. These numbers may be far off, and don't count as results."]}, "run_times": {"this_property": ["r²SCAN relaxation in a fixed cell for the elastic constants, 4 runs (18 atoms, 64 k-points): from 8 s (4 steps) to 22 s (9 steps) on 16 vCPUs (AMD EPYC), summing to 61 s."]}}